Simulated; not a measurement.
{"molecule": "LaCl2(SMe)", "what": "How dichloro(methanethiolato)lanthanum ionises, takes up an electron and breaks into ions, in the gas", "formula": "CH3Cl2LaS", "ligands": {"SMe": "methanethiolato"}, "about": "Each species is calculated as one molecule in vacuum, in its lowest form found. Molecules are chosen to fill series, and some have never been made.", "note": "LaCl2(SMe) has 1 further La–H contact at a bonding distance (2.73 Å).", "series": ["The ions of MCl2(SMe), in the gas", "The ions of LaCl2X, in the gas", "The ions of LaCl₃₋ₙ(SMe)ₙ, in the gas", "Ions by the loss of Cl from MCl2(SMe), in the gas", "Ions by the loss of Cl from LaCl2X, in the gas", "Ions by the loss of SMe from MCl2(SMe), in the gas", "Ions by the loss of X from LaCl2X, in the gas"], "method": {"program": "PySCF 2.15.1, with density fitting. Our own code converges most of its orbitals, by direct minimisation, moves the atoms, and does some of its sums in a faster order.", "structures": "Relaxed in ωB97X-D3(BJ) and def2-TZVP (def2-SVP on C and H past 12 atoms), with core potentials beyond Kr, and with diffuse s and p functions for an anion. Differences of its forces gave the harmonic vibrations. Hirshfeld's charges and spins rest on spherical, spin-restricted Hartree–Fock atoms in their ground configurations, with fractional fillings.", "search": "A neutral's shapes, conformers and spins were searched with the learned potential OrbMol-v2, and then with DFT. Each ion was relaxed in its likely spins, first in def2-SVP, from the neutral's structure, from forms that the potential proposed and, with up to 8 atoms, from stretched and bent ones. SMe⁺ also started with a hydrogen moved on to the radical's N, O or S. An ion is given in the lowest form that any start reached, even if its bonds changed. Other isomers weren't searched for, and may lie lower. For LaCl(SMe)⁺, a low form with other bonds that the search had passed over was then tried in ωB97M-V. Whatever its spin, such a further form is given only if, with the shared terms, it's over 0.05 eV below the first in ωB97M-V, and below it in another functional too.", "energies": "Differences of single points on those structures, with all electrons and scalar relativity (X2C), in x2c-TZVPPall with diffuse s, p and d functions (on H, x2c-TZVPall with a diffuse s). Each electronic state is the lowest found in ωB97X-D3(BJ), and the other methods start from it. Open shells are unrestricted, and so is a singlet where that was found to lower it. The main method is ωB97M-V, whose VV10 term is added after convergence, and B2GP-PLYP is a double hybrid. Each species has the spin that is lowest in ωB97M-V, unless all three other functionals put another lower. PBE0, and r²SCAN more so, tend to spread a hole or an extra electron too widely, which makes such ions too stable. An anion counts only if it holds its electron, in ωB97M-V and at its own structure, since the energy of one that doesn't depends on the basis.", "CCSD(T)": "On BHandHLYP's determinant of the same state, in x2c-QZVPPall with diffuse s to f functions (on H, x2c-TZVPPall with diffuse s and p). The empty orbitals are cut to the natural ones with fillings over about 10⁻⁴, and MP2 adds the rest. The valence is correlated, with the outer core of groups 1 to 12 and the filled d shell of groups 13 and 14. It isn't extrapolated to a complete basis.", "shared_terms": "Every method's value includes the same spin–orbit shift, from two-component X2C with Boettger's screening, in a split-valence basis, with 30% exact and 70% non-collinear Slater exchange, whose spin part is scaled where a transition metal's spin would otherwise change. In tests that scaling itself lowered a state by up to 0.14 eV (2% of an ionisation energy), and which states had it isn't recorded. The shift can also miss much of a degenerate level's lowering, which matters most in small radicals of heavy metals. Adiabatic values and thresholds are for 0 K, with the same unscaled zero-point energies. Vertical ones have none. An affinity is positive where the anion lies below the neutral.", "neutrals_whose_search_was_refined_in_PBE0-D3(BJ)_in_dft": ["LaCl2(SMe)", "LaCl2", "SMe"]}, "checks_against_measurements": ["On 24 measured vertical ionisation energies of transition metals' compounds (d⁰ and d¹⁰ halides and oxides, metallocenes and two carbonyls), ωB97M-V is off by a mean of 0.22 eV (2.3%), which passes the limit of 5% that was set beforehand, as do its trends. It had no case like this one, so this counts as unchecked.", "On 23 measured adiabatic ionisation energies of transition metals' compounds (small oxides, carbonyls, Cp compounds and three monofluorides), ωB97M-V is off by a mean of 0.22 eV (2.9%), which passes the limit of 5% that was set beforehand, as do its trends. It had no case like this one, so this counts as unchecked.", "On 36 measured adiabatic electron affinities of transition metals' compounds (mostly oxides and carbonyls, with only two halides), ωB97M-V is off by a mean of 0.20 eV (9.8%), which passes the limit of 12% that was set beforehand, as do its trends. It had no case like this one, so this counts as unchecked.", "On 14 measured vertical detachment energies (two thirds of them of metal halides' closed-shell anions), ωB97M-V is off by a mean of 0.13 eV (2.7%), but that is too few to judge. It gave no value for 1 more. Its mean signed error is -2.0%, and its largest is 0.22 eV. Its differences between related molecules are 17% off, and 5 of the 5 that are clearly not zero have the right sign. The other methods' mean errors are PBE0-D3(BJ) 11.1% on 14, r²SCAN-D4 15.0% on 14, B2GP-PLYP-D3(BJ) 5.4% on 14, CCSD(T) 1.2% on 14.", "On 16 measured thresholds of dissociative ionisation (of halomethanes, three hydrides and three carbonyls), ωB97M-V is off by a mean of 0.25 eV (2.1%), which passes the limit of 3% that was set beforehand, as do its trends. It had no case like this one, so this counts as unchecked.", "Vertical affinities and the other thresholds have no check of their own."], "check_of_the_search": "120 of these molecules, of up to 25 atoms, were drawn at random and calculated again from other starts, with twice the search. Of 63 main-group ones, 59 kept their ionisation energies and adiabatic affinity within 0.05 eV (about 0.5% of an ionisation energy), and in 1 a value changed by over 0.2 eV or only one search found the ion. Of 57 with a transition metal, 54 kept their ionisation energies and adiabatic affinity within 0.05 eV (about 0.5% of an ionisation energy), and in none a value changed by over 0.2 eV or only one search found the ion.", "check_in_a_second_code": "Psi4 1.11 repeated ωB97M-V's single points for 56 small molecules drawn at random, from its own first guess and with no search for the electronic state. Of 99 adiabatic ionisation energies and affinities, 88 agree within 0.02 eV (about 0.2% of an ionisation energy, or 1% of an affinity), and 9 differ by over 0.1 eV. In 8 of those Psi4's total energies are the higher, as they would be if it stopped in a higher state. The median difference is 0.3 meV. ", "doubts": ["Some of these results are doubtful; see the notes after them."], "ionisation": {"vertical_ionisation_energy": {"eV": {"ωB97M-V": 9.2, "PBE0-D3(BJ)": 9.11, "r²SCAN-D4": 9.0, "B2GP-PLYP-D3(BJ)": 9.17, "CCSD(T)": 9.27}, "agreement": "They agree on its sign, and span 0.27 eV (3% of ωB97M-V's).", "of_which_eV": {"spin–orbit": 0.0}}, "adiabatic_ionisation_energy": {"the_ion_is": "rearranged", "eV": {"ωB97M-V": 8.31, "PBE0-D3(BJ)": 8.22, "r²SCAN-D4": 8.17, "B2GP-PLYP-D3(BJ)": 8.28, "CCSD(T)": 8.35}, "agreement": "They agree on its sign, and span 0.18 eV (2% of ωB97M-V's).", "of_which_eV": {"zero-point": -0.02, "spin–orbit": -0.01}}, "the_ion's_relaxation_from_the_neutral's_structure_in_ωB97M-V_eV": -0.86, "the_orbital_that_is_emptied_in_ωB97M-V": {"percent_on": {"S 3p": 82, "La 5d": 9, "H 1s": 5}, "rms_radius_Å": 1.5, "without_that_electron_it_is_a": "doublet"}, "notes": ["LaCl2(SMe)⁺ has 1 stretched or broken La–H bond (3.61 Å).", "A spectrum is unlikely to show the adiabatic value, since that form is so unlike the neutral, and a barrier may lie between them.", "In the search's def2-SVP, the lowest form with the neutral's bonds is a doublet 0.2 eV higher, which may not be a minimum."]}, "attachment": {"vertical_electron_affinity": {"eV": {"ωB97M-V": 1.08, "PBE0-D3(BJ)": 1.21, "r²SCAN-D4": 1.24, "B2GP-PLYP-D3(BJ)": 1.2, "CCSD(T)": 1.24}, "agreement": "They agree on its sign, and span 0.16 eV (15% of ωB97M-V's).", "of_which_eV": {"spin–orbit": 0.0}}, "adiabatic_electron_affinity": {"eV": {"ωB97M-V": 1.2, "PBE0-D3(BJ)": 1.29, "r²SCAN-D4": 1.33, "B2GP-PLYP-D3(BJ)": 1.31, "CCSD(T)": 1.37}, "agreement": "They agree on its sign, and span 0.17 eV (14% of ωB97M-V's).", "of_which_eV": {"zero-point": 0.02, "spin–orbit": 0.01}}, "anion's_vertical_detachment_energy": {"eV": {"ωB97M-V": 1.28, "PBE0-D3(BJ)": 1.4, "r²SCAN-D4": 1.4, "B2GP-PLYP-D3(BJ)": 1.38, "CCSD(T)": 1.43}, "agreement": "They agree on its sign, and span 0.15 eV (12% of ωB97M-V's).", "of_which_eV": {"spin–orbit": 0.0}}, "the_ion's_relaxation_from_the_neutral's_structure_in_ωB97M-V_eV": -0.1, "the_extra_electron's_orbital_in_the_relaxed_anion_in_ωB97M-V": {"percent_on": {"La 5d": 45, "La 6s": 40, "beyond the free atoms' filled and partly filled shells": 14}, "rms_radius_Å": 2.4, "without_that_electron_it_is_a": "singlet"}}, "breaking": {"a_threshold_is": "The least energy that an electron has to bring, for two parts at rest in their lowest forms. An ion can appear later than that, since no barrier or rate of breaking is calculated, and attachment happens only at the molecule's resonances, which aren't calculated either. A negative threshold means that the step gives out energy. To break a bond into neutrals or an ion pair, an electron usually has to excite the molecule first, which can take several eV more than the energy given. Only the breaks that are listed were calculated, and another, such as one within a ligand or the loss of H2 or HX, may need less.", "breaks": [{"parts": [{"species": "LaCl(SMe)", "name": "chloro(methanethiolato)lanthanum", "spins": {"LaCl(SMe)": "doublet", "LaCl(SMe)⁺": "singlet", "LaCl(SMe)⁻": "singlet"}, "in_ωB97M-V_eV": {"adiabatic ionisation energy": 5.47, "adiabatic electron affinity": 1.11}}, {"species": "Cl", "name": "chlorine atom", "spins": {"Cl": "doublet", "Cl⁺": "triplet", "Cl⁻": "singlet"}, "in_ωB97M-V_eV": {"adiabatic ionisation energy": 12.99, "adiabatic electron affinity": 3.59}}], "thresholds": [{"bond dissociation energy at 0 K": "LaCl2(SMe) → LaCl(SMe) + Cl", "eV": {"ωB97M-V": 5.46, "PBE0-D3(BJ)": 5.27, "r²SCAN-D4": 5.31, "B2GP-PLYP-D3(BJ)": 5.27, "CCSD(T)": 5.32}, "agreement": "They agree on its sign, and span 0.19 eV (3% of ωB97M-V's).", "of_which_eV": {"zero-point": -0.03, "spin–orbit": -0.06}}, {"dissociative ionisation": "e⁻ + LaCl2(SMe) → LaCl(SMe)⁺ + Cl + 2 e⁻", "eV": {"ωB97M-V": 10.94, "PBE0-D3(BJ)": 10.79, "r²SCAN-D4": 10.82, "B2GP-PLYP-D3(BJ)": 10.81, "CCSD(T)": 10.86}, "agreement": "They agree on its sign, and span 0.15 eV (1% of ωB97M-V's).", "of_which_eV": {"zero-point": -0.02, "spin–orbit": -0.05}, "dissociation_energy_of_LaCl2(SMe)⁺_into_these_in_ωB97M-V_eV": 2.63}, {"dissociative ionisation": "e⁻ + LaCl2(SMe) → LaCl(SMe) + Cl⁺ + 2 e⁻", "eV": {"ωB97M-V": 18.45, "PBE0-D3(BJ)": 18.24, "r²SCAN-D4": 18.34, "B2GP-PLYP-D3(BJ)": 18.16, "CCSD(T)": 18.22}, "agreement": "They agree on its sign, and span 0.29 eV (2% of ωB97M-V's).", "of_which_eV": {"zero-point": -0.03, "spin–orbit": -0.03}, "dissociation_energy_of_LaCl2(SMe)⁺_into_these_in_ωB97M-V_eV": 10.14}, {"dissociative attachment": "e⁻ + LaCl2(SMe) → LaCl(SMe)⁻ + Cl", "eV": {"ωB97M-V": 4.36, "PBE0-D3(BJ)": 4.32, "r²SCAN-D4": 4.28, "B2GP-PLYP-D3(BJ)": 4.19, "CCSD(T)": 4.08}, "agreement": "They agree on its sign, and span 0.28 eV (6% of ωB97M-V's).", "of_which_eV": {"zero-point": -0.04, "spin–orbit": -0.05}, "dissociation_energy_of_LaCl2(SMe)⁻_into_these_in_ωB97M-V_eV": 5.56}, {"dissociative attachment": "e⁻ + LaCl2(SMe) → LaCl(SMe) + Cl⁻", "eV": {"ωB97M-V": 1.88, "PBE0-D3(BJ)": 1.75, "r²SCAN-D4": 1.74, "B2GP-PLYP-D3(BJ)": 1.76, "CCSD(T)": 1.79}, "agreement": "They agree on its sign, and span 0.14 eV (7% of ωB97M-V's).", "of_which_eV": {"zero-point": -0.03, "spin–orbit": -0.02}, "dissociation_energy_of_LaCl2(SMe)⁻_into_these_in_ωB97M-V_eV": 3.08}, {"ion pair": "e⁻ + LaCl2(SMe) → LaCl(SMe)⁺ + Cl⁻ + e⁻", "eV": {"ωB97M-V": 7.35, "PBE0-D3(BJ)": 7.27, "r²SCAN-D4": 7.25, "B2GP-PLYP-D3(BJ)": 7.3, "CCSD(T)": 7.34}, "agreement": "They agree on its sign, and span 0.10 eV (1% of ωB97M-V's).", "of_which_eV": {"zero-point": -0.02, "spin–orbit": -0.01}}]}, {"parts": [{"species": "LaCl2", "name": "lanthanum dichloride", "spins": {"LaCl2": "doublet", "LaCl2⁺": "singlet", "LaCl2⁻": "singlet"}, "in_ωB97M-V_eV": {"adiabatic ionisation energy": 5.86, "adiabatic electron affinity": 1.28}}, {"species": "SMe", "name": "methanethiyl radical", "spins": {"SMe": "doublet", "SMe⁺": "singlet", "SMe⁻": "singlet"}, "in_ωB97M-V_eV": {"adiabatic ionisation energy, to SMe⁺ (rearranged)": 7.86, "adiabatic electron affinity": 1.8}, "notes": ["SMe⁺ has 1 stretched or broken C–H bond (2.25 Å) and 1 new S–H contact at a bonding distance (1.35 Å).", "In the search's def2-SVP, the lowest form with the neutral's bonds is a triplet 1.2 eV higher, which may not be a minimum."]}], "thresholds": [{"bond dissociation energy at 0 K": "LaCl2(SMe) → LaCl2 + SMe", "eV": {"ωB97M-V": 3.79, "PBE0-D3(BJ)": 3.66, "r²SCAN-D4": 3.62, "B2GP-PLYP-D3(BJ)": 3.72, "CCSD(T)": 3.74}, "agreement": "They agree on its sign, and span 0.17 eV (4% of ωB97M-V's).", "of_which_eV": {"zero-point": -0.08, "spin–orbit": -0.03}}, {"dissociative ionisation": "e⁻ + LaCl2(SMe) → LaCl2⁺ + SMe + 2 e⁻", "eV": {"ωB97M-V": 9.65, "PBE0-D3(BJ)": 9.6, "r²SCAN-D4": 9.55, "B2GP-PLYP-D3(BJ)": 9.68, "CCSD(T)": 9.68}, "agreement": "They agree on its sign, and span 0.13 eV (1% of ωB97M-V's).", "of_which_eV": {"zero-point": -0.08, "spin–orbit": -0.03}, "dissociation_energy_of_LaCl2(SMe)⁺_into_these_in_ωB97M-V_eV": 1.34}, {"dissociative ionisation": "e⁻ + LaCl2(SMe) → LaCl2 + SMe⁺ (rearranged) + 2 e⁻", "eV": {"ωB97M-V": 11.65, "PBE0-D3(BJ)": 11.67, "r²SCAN-D4": 11.6, "B2GP-PLYP-D3(BJ)": 11.63, "CCSD(T)": 11.61}, "agreement": "They agree on its sign, and span 0.07 eV (1% of ωB97M-V's).", "of_which_eV": {"zero-point": -0.1, "spin–orbit": -0.02}, "dissociation_energy_of_LaCl2(SMe)⁺_into_these_in_ωB97M-V_eV": 3.35}, {"dissociative attachment": "e⁻ + LaCl2(SMe) → LaCl2⁻ + SMe", "eV": {"ωB97M-V": 2.51, "PBE0-D3(BJ)": 2.54, "r²SCAN-D4": 2.42, "B2GP-PLYP-D3(BJ)": 2.46, "CCSD(T)": 2.28}, "agreement": "They agree on its sign, and span 0.26 eV (10% of ωB97M-V's).", "of_which_eV": {"zero-point": -0.09, "spin–orbit": -0.04}, "dissociation_energy_of_LaCl2(SMe)⁻_into_these_in_ωB97M-V_eV": 3.71}, {"dissociative attachment": "e⁻ + LaCl2(SMe) → LaCl2 + SMe⁻", "eV": {"ωB97M-V": 2.0, "PBE0-D3(BJ)": 1.97, "r²SCAN-D4": 1.92, "B2GP-PLYP-D3(BJ)": 2.0, "CCSD(T)": 1.93}, "agreement": "They agree on its sign, and span 0.08 eV (4% of ωB97M-V's).", "of_which_eV": {"zero-point": -0.07, "spin–orbit": -0.02}, "dissociation_energy_of_LaCl2(SMe)⁻_into_these_in_ωB97M-V_eV": 3.2}, {"ion pair": "e⁻ + LaCl2(SMe) → LaCl2⁺ + SMe⁻ + e⁻", "eV": {"ωB97M-V": 7.85, "PBE0-D3(BJ)": 7.91, "r²SCAN-D4": 7.85, "B2GP-PLYP-D3(BJ)": 7.96, "CCSD(T)": 7.87}, "agreement": "They agree on its sign, and span 0.11 eV (1% of ωB97M-V's).", "of_which_eV": {"zero-point": -0.07, "spin–orbit": -0.02}}]}], "notes": ["In ωB97M-V the lowest dissociative ionisation here is e⁻ + LaCl2(SMe) → LaCl2⁺ + SMe + 2 e⁻, at 9.65 eV. It's the lowest in the other methods too.", "In ωB97M-V the lowest dissociative attachment here is e⁻ + LaCl2(SMe) → LaCl(SMe) + Cl⁻, at 1.88 eV. It's the lowest in the other methods too."]}, "structures": [{"species": "LaCl2(SMe)", "spin": "singlet", "in_ωB97X-D3(BJ)": {"parts": [{"part": "La", "count": 1, "Hirshfeld_charge_e": 0.91}, {"part": "Cl", "count": 1, "distances_Å": {"La–Cl": 2.601}, "Hirshfeld_charge_e": -0.33}, {"part": "Cl", "count": 1, "distances_Å": {"La–Cl": 2.619}, "Hirshfeld_charge_e": -0.34}, {"part": "SMe", "count": 1, "distances_Å": {"La–S": 2.645}, "Hirshfeld_charge_e": -0.23}], "angles_degrees": {"Cl–La–Cl": [121], "Cl–La–S": [118, 121]}, "zero_point_energy_eV": 1.11, "harmonic_wavenumbers_cm⁻¹": "17 24 62 86 142 174 316 339 355 732 968 1002 1406 1472 1519 2996 3122 3172", "atoms_Å": "La 0.000 0.000 0.000; Cl -1.891 -1.744 -0.383; Cl -0.575 2.441 0.757; C 2.975 1.038 -0.235; S 2.458 -0.636 -0.742; H 2.164 1.662 0.173; H 3.381 1.574 -1.093; H 3.742 0.969 0.535"}}, {"species": "LaCl2(SMe)⁺", "spin": "doublet", "⟨S²⟩_in_ωB97M-V": 0.75, "starts_relaxed": {"by the learned potential": 22, "by DFT": 7}, "in_ωB97X-D3(BJ)": {"parts": [{"part": "La", "count": 1, "Hirshfeld_charge_e": 1.1, "Hirshfeld_spin": 0.03}, {"part": "Cl", "count": 2, "distances_Å": {"La–Cl": 2.522}, "Hirshfeld_charge_e": -0.23, "Hirshfeld_spin": 0.01}, {"part": "SMe", "count": 1, "distances_Å": {"La–S": 2.911}, "Hirshfeld_charge_e": 0.35, "Hirshfeld_spin": 0.95}], "angles_degrees": {"Cl–La–Cl": [110], "Cl–La–S": [88]}, "zero_point_energy_eV": 1.09, "harmonic_wavenumbers_cm⁻¹": "29 40 61 77 89 126 232 373 374 728 827 998 1346 1442 1451 3056 3129 3202", "atoms_Å": "La 0.000 0.000 0.000; Cl 0.024 -0.370 -2.495; Cl -0.098 2.470 0.501; C 3.067 1.533 -1.301; S 2.901 0.228 -0.092; H 2.522 2.411 -0.942; H 2.598 1.201 -2.232; H 4.120 1.758 -1.451"}}, {"species": "LaCl2(SMe)⁻", "spin": "doublet", "⟨S²⟩_in_ωB97M-V": 0.75, "starts_relaxed": {"by the learned potential": 22, "by DFT": 7}, "in_ωB97X-D3(BJ)": {"parts": [{"part": "La", "count": 1, "Hirshfeld_charge_e": 0.23, "Hirshfeld_spin": 0.92}, {"part": "Cl", "count": 2, "distances_Å": {"La–Cl": 2.677}, "Hirshfeld_charge_e": -0.42, "Hirshfeld_spin": 0.01}, {"part": "SMe", "count": 1, "distances_Å": {"La–S": 2.718}, "Hirshfeld_charge_e": -0.38, "Hirshfeld_spin": 0.05}], "angles_degrees": {"Cl–La–Cl": [117], "Cl–La–S": [111, 115]}, "zero_point_energy_eV": 1.094, "harmonic_wavenumbers_cm⁻¹": "38 42 58 68 107 167 275 287 307 738 961 1000 1401 1456 1515 2980 3099 3147", "atoms_Å": "La 0.000 0.000 0.000; Cl -1.902 -1.837 -0.416; Cl -0.779 2.562 0.126; C 2.823 1.209 -0.659; S 2.226 -0.272 -1.537; H 2.199 1.512 0.198; H 2.860 2.067 -1.332; H 3.818 1.027 -0.253"}}], "notes_on_the_results": {"doubts": ["In the reference determinant of CCSD(T), LaCl(SMe)⁻ is a mixture of spins (⟨S²⟩ is 0.47, against 0.00 for a pure singlet), which makes CCSD(T) less sure."]}, "run_times": ["ωB97X-D3(BJ) relaxations of a neutral species, with its vibrations, and its single points in four functionals and with spin–orbit coupling, and its ions at that structure, its Hartree–Fock orbitals and its dipole in small fields, in PySCF (8 atoms): 604 s on 8 vCPUs (Intel Xeon).", "CCSD(T) in a quadruple-zeta basis, in PySCF, 6 runs (8 atoms): 301 to 3,631 s each on 16 vCPUs (AMD EPYC, Intel Xeon).", "search over the ions' shapes, conformers and spins, with the learned potential OrbMol-v2, 4 runs (3 to 8 atoms): 16 to 40 s each on 4 vCPUs (AMD EPYC).", "ωB97X-D3(BJ) relaxations of a cation, with its vibrations, and its single points in four functionals and with spin–orbit coupling, in PySCF (8 atoms): 1,055 s on 8 vCPUs (AMD EPYC).", "ωB97X-D3(BJ) relaxations of an anion, with its vibrations, and its single points in four functionals and with spin–orbit coupling, in PySCF (8 atoms): 1,145 s on 8 vCPUs (AMD EPYC).", "search over shapes, conformers and spins, with the learned potential OrbMol-v2 (7 atoms): 29 s on 4 vCPUs (AMD EPYC).", "ωB97X-D3(BJ) relaxations of a neutral species, with its vibrations, and its single points in four functionals and with spin–orbit coupling, and its ions at that structure, its Hartree–Fock orbitals and its dipole in small fields, in PySCF, 4 runs (1 to 7 atoms): 20 to 1,543 s each on 4 vCPUs (AMD EPYC).", "CCSD(T) in a quadruple-zeta basis, in PySCF, 9 runs (3 to 7 atoms): 60 to 2,129 s each on 8 vCPUs (AMD EPYC, Intel Xeon).", "ωB97X-D3(BJ) relaxations of a cation, with its vibrations, and its single points in four functionals and with spin–orbit coupling, in PySCF, 5 runs (1 to 7 atoms): 14 to 660 s each on 4 vCPUs (AMD EPYC).", "ωB97X-D3(BJ) relaxations of an anion, with its vibrations, and its single points in four functionals and with spin–orbit coupling, in PySCF, 4 runs (1 to 7 atoms): 13 to 1,669 s each on 4 vCPUs (AMD EPYC).", "CCSD(T) in a quadruple-zeta basis, in PySCF, 6 runs (1 to 5 atoms): 6 to 41 s each on 4 vCPUs (AMD EPYC)."]}